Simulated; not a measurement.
{"formula": "RhAuZn2", "space_group": "I4/mmm", "property": "relaxed structure and formation energy", "method": {"name": "r²SCAN", "program": "our DFT code", "known_error": "On alloys and other crystals with few anions or none in our tests, it missed measured formation enthalpies by 0.05 eV per atom and volumes by 1.5% on average. Its competing phases and elements may have used any of our builds. Put on one zero, their energies agreed within 0.13 meV per atom in nine of ten, but about one magnetic run in fifty ended in another state."}, "notes": ["A learned potential took the relaxation's first steps, and DFT finished it. No distortion of lower symmetry was looked for, except any that an order of spins or orbitals brings, so the crystal may be unstable against one.", "The values with spin–orbit coupling rest on a further run, with no atom moved. All the others leave it out. In our tests on six compounds, our DFT code and VASP differed by 0.01 eV per atom on average in the coupling's effect on the formation energy.", "The hull is built from a list of measured and predicted phases of these elements, in the same method. Most of those were relaxed by a learned potential and then loosely by DFT, which in a few left the potential's cell as it was.", "In our tests the cohesive energies of 22 transition metals missed by 0.4 eV per atom on average, and a compound carries its elements' errors in proportion.", "The states at the Fermi level are averaged over about 0.1 eV.", "The formation energy is relative to fcc Rh, fcc Au and hcp Zn."], "caution": "Some of these results are doubtful; see the notes after them.", "values": {"formation_energy_eV_per_atom": -0.373, "energy_above_hull_meV_per_atom": 33, "cohesive_energy_eV_per_atom": 3.32, "band_gap_eV": 0.0, "states_at_fermi_level_per_eV_per_atom": 0.22, "unenhanced_sommerfeld_coefficient_mJ_per_K2_per_mol_of_atoms": 0.53, "density_g_per_cm3": 12.52, "volume_Å3_per_atom": 14.28, "magnetic_order": "none", "formation_energy_with_spin_orbit_eV_per_atom": -0.383, "band_gap_with_spin_orbit_eV": 0.0, "states_at_fermi_level_with_spin_orbit_per_eV_per_atom": 0.23, "dimensions_of_bonding": 3, "is_polar": false, "nearest_neighbours_Å": {"Au–Zn": 2.67, "Rh–Zn": 2.67}, "neighbours": {"Rh": "8 Zn at 2.67 Å and 4 Au at 2.88 Å [cuboctahedron]", "Au": "8 Zn at 2.67 Å and 4 Rh at 2.88 Å [cuboctahedron]", "Zn": "4 Rh at 2.67 Å, 4 Au at 2.67 Å and 4 Zn at 2.88 Å [cuboctahedron]"}, "lowest_mixture_of_other_formulas": [{"formula": "Rh2AuZn3", "space_group": "Cmmm", "share_of_atoms": 0.75, "formation_energy_eV_per_atom": -0.436, "structure_is_by_analogy": true}, {"formula": "AuZn", "space_group": "P2_13", "share_of_atoms": 0.25, "formation_energy_eV_per_atom": -0.232, "structure_is_by_analogy": true}], "energy_above_that_mixture_meV_per_atom": 13}, "structure": {"cell": {"a": 4.077, "c": 6.872}, "sites": [["Rh", "2a", 0, 0, 0], ["Au", "2b", 0, 0, 0.5], ["Zn", "4d", 0, 0.5, 0.25]], "relaxed_in": "r²SCAN", "before_relaxation": {"source": "a calculated one from the Open Quantum Materials Database", "space_group": "I4/mmm", "cell": {"a": 4.113, "c": 6.993}, "sites": [["Rh", "2a", 0, 0, 0], ["Au", "2b", 0, 0, 0.5], ["Zn", "4d", 0, 0.5, 0.25]]}}, "notes_on_the_results": {"notes": ["The crystal lies 33 meV per atom above another structure of this formula, one from OQMD in space group P4/mmm. That structure has a formation energy of −0.406 eV per atom and 14.3 Å³ per atom, and is listed with 4 atoms in its primitive cell. On its own mesh of k-points, that structure's gap is zero in r²SCAN.", "The AuZn in the mixture lies 10 meV per atom below a measured form, which is in space group Pm-3m (COD 1510322).", "No lower state came from starting with parallel spins."]}, "run_times": {"relaxation_and_ground_state": ["The learned potential PET-MAD, first guess at the structure, which DFT may not use (4 atoms): 35 s on 4 vCPUs (AMD EPYC).", "Our DFT code, r²SCAN single point, 4 runs (4 atoms): from 7 s (144 k-points, spin-polarised) to 9 s (576 k-points, spin-polarised, light settings) on 4 vCPUs (Intel Xeon), summing to 32 s.", "Our DFT code, r²SCAN relaxation (4 atoms, 9×9×9 k-mesh, 6 steps): 13 s on 4 vCPUs (Intel Xeon).", "Our DFT code, r²SCAN relaxation (4 atoms, 3,888 k-points, 5 steps): 17 s on 16 vCPUs (Intel Xeon).", "Our DFT code, r²SCAN single point with band energies (4 atoms, 800 k-points, bands at 336 k-points): 21 s on 4 vCPUs (Intel Xeon).", "Our DFT code, r²SCAN single point with density of states (4 atoms, 14×14×14 k-mesh): 19 s on 4 vCPUs (Intel Xeon).", "Our DFT code, r²SCAN+SOC single point with density of states (4 atoms, 14×14×14 k-mesh): 15 s on 16 vCPUs (AMD EPYC).", "Together these used 17 vCPU-minutes."]}}